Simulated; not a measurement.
{"formula": "SrUO4", "space_group": "R-3m", "property": "electric field gradients and quadrupole couplings", "method": {"name": "r²SCAN", "program": "dft", "known_error": "In our tests on 74 crystals, 83 quadrupole couplings of various elements lay typically 10% from the measured ones, and within 25% four times in five, though small ones can be far off."}, "notes": ["The gradients are for atoms at rest. Vzz is the tensor's principal value of largest size. A coupling is the size of eQVzz/h, for the isotope's tabulated quadrupole moment Q (Stone, IAEA, INDC(NDS)-0833, 2021). A site's number counts its element's sites in the structure's order. The gradients are calculated with harder PAW data than usual, which can change the gradients at elements other than U by about a tenth.", "Spin–orbit coupling is left out, which can move the gradients at and beside U. In our tests it moved some heavy elements' by next to nothing, and Bi's in Bi₂Se₃ by over half.", "The remaining notes are on the crystal's structure and ground state.", "Where empty 5f levels set the gap, that in r²SCAN can be far narrower than a hybrid functional's, and we haven't tested it against measurement.", "With spin–orbit coupling a gap in r²SCAN is usually too narrow, so it needn't be nearer the real one than the gap without."], "values": {"sites": {"Sr": {"Vzz_1e21_V_per_m2": -2.35, "asymmetry": 0.0, "isotope": "87Sr", "quadrupole_coupling_size_MHz": 17.3, "highest_NQR_line_MHz": 2.89}, "U": {"Vzz_1e21_V_per_m2": 20.1, "asymmetry": 0.0, "Vzz_axis": "along c (towards a neighbouring O)"}, "O1": {"Vzz_1e21_V_per_m2": -2.3, "asymmetry": 0.0, "isotope": "17O", "quadrupole_coupling_size_MHz": 1.42, "highest_NQR_line_MHz": 0.427}, "O2": {"Vzz_1e21_V_per_m2": 2.36, "asymmetry": 0.0, "isotope": "17O", "quadrupole_coupling_size_MHz": 1.46, "highest_NQR_line_MHz": 0.439}}}, "structure": {"cell": {"a": 3.921, "c": 18.556}, "sites": [["Sr", "3a", 0, 0, 0], ["U", "3b", 0, 0, 0.5], ["O", "6c", 0, 0, 0.1402], ["O", "6c", 0, 0, 0.3938]], "relaxed_in": "r²SCAN", "starting_structure": "a calculated one from the Materials Project"}, "ground_state": {"method": "r²SCAN", "program": "dft", "energy_above_hull_meV_per_atom": 0, "magnetic_order": "none"}, "run_times": {"this_property": ["r²SCAN single point with electric field gradients (6 atoms, 500 k-points, 800 eV cutoff): 19 s on 4 vCPUs (AMD EPYC)."]}}